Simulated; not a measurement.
{"formula": "Na2LiTaS4", "space_group": "P-42m", "property": "band gap", "method": {"name": "HSE06, without phonons or spin–orbit coupling, but for the values that name the coupling", "program": "dft", "known_error": "In our tests on crystals other than halides to which it gave 4 to 6 eV, HSE06 missed 14 measured band gaps by 0.4 eV on average, nearly always too narrow, and 28 edges of absorption by as much, either way."}, "notes": ["The change that spin–orbit coupling makes to the gap is from HSE06 made self-consistent with it."], "structure": {"cell": {"a": 6.82, "c": 6.043}, "sites": [["Na", "2e", 0.5, 0, 0], ["Li", "1b", 0.5, 0.5, 0.5], ["Ta", "1d", 0.5, 0.5, 0], ["S", "4n", 0.3099, 0.3099, 0.223]], "relaxed_in": "r²SCAN+rVV10", "starting_structure": "a calculated one from the Open Quantum Materials Database"}, "values": {"band_gap_eV": 4.16, "gap_type": "indirect", "valence_top_at": "M", "conduction_bottom_at": "Γ", "least_direct_gap_eV": 4.32, "least_direct_gap_at": "Γ", "band_gap_with_spin_orbit_eV": 4.15, "least_direct_gap_with_spin_orbit_eV": 4.3}, "ground_state": {"method": "r²SCAN+rVV10", "program": "dft", "energy_above_hull_meV_per_atom": 106, "band_gap_eV": 3.48, "band_gap_with_spin_orbit_eV": 3.46, "magnetic_order": "none"}, "run_times": {"this_property": ["HSE06 single point with band energies, 2 runs (8 atoms, 3×3×3 k-mesh): 12 s (bands at 1 k-point) and 14 s (bands at 7 k-points) on 16 vCPUs.", "HSE06+SOC single point with band energies (8 atoms, 3×3×3 k-mesh, bands at 1 k-point): 63 s on 16 vCPUs (Intel Xeon).", "Together these used 24 vCPU-minutes."]}}